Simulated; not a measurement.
{"formula": "NaAl(PO4)F", "space_group": "C2/c", "property": "infrared spectrum", "method": {"name": "r²SCAN, from the harmonic vibrations at Γ and the Born charges", "program": "dft", "known_error": "In our tests of r²SCAN on 200 measured infrared and Raman lines of 41 crystals, half of the frequencies were within 1.6% and nine in ten within 7%, soft ones worst, but no intensity was compared with a measurement."}, "notes": ["By symmetry, the optical modes are 9Ag + 12Bg, seen in Raman spectra alone; and 11Au + 13Bu, seen in infrared spectra alone.", "Only a few kinds of bond are examined in naming a mode's motion, so it may also stretch others.", "The lines are at their harmonic, transverse frequencies. Stability away from Γ wasn't calculated. Intensities are areas, averaged over directions and for a mole of the formula as it's written. A relative one has the largest as 100, and is null where symmetry forbids the line. Brackets give the direction of the field that is absorbed. Only the main shares of the kinetic energy are given.", "The remaining notes are on the crystal's structure and ground state.", "The gap in r²SCAN is typically 20 to 30% too narrow, by our tests."], "structure": {"cell": {"a": 6.414, "b": 8.228, "c": 6.879, "beta": 115.46}, "sites": [["Na", "4e", 0, 0.332, 0.25], ["Al", "4a", 0, 0, 0], ["P", "4e", 0, 0.6828, 0.25], ["O", "8f", 0.0947, 0.2095, 0.6217], ["O", "8f", 0.1916, 0.43, 0.9027], ["F", "4e", 0, 0.07, 0.25]], "relaxed_in": "r²SCAN", "starting_structure": "a measured one from the Crystallography Open Database"}, "values": {"infrared_active_lines": 24, "strongest_line_cm-1": 1050, "its_intensity_km_per_mol": 897, "total_intensity_km_per_mol": 4868, "highest_polar_longitudinal_frequency_cm-1": 1173, "lines": [{"frequency_cm-1": 96, "symmetry": "Bg", "relative_intensity": null, "raman_active": true, "kinetic_energy": "Na 86%"}, {"frequency_cm-1": 101, "symmetry": "Bu (⊥ b)", "relative_intensity": 7, "raman_active": false, "kinetic_energy": "Na 85%"}, {"frequency_cm-1": 133, "symmetry": "Bg", "relative_intensity": null, "raman_active": true, "kinetic_energy": "O 42%, F 32%, P 19%", "motion": "shifts PO₄ groups"}, {"frequency_cm-1": 172, "symmetry": "Ag", "relative_intensity": null, "raman_active": true, "kinetic_energy": "O 61%, Na 17%, P 16%"}, {"frequency_cm-1": 198, "symmetry": "Bu (⊥ b)", "relative_intensity": 3, "raman_active": false, "kinetic_energy": "Na 47%, O 35%"}, {"frequency_cm-1": 198, "symmetry": "Bg", "relative_intensity": null, "raman_active": true, "kinetic_energy": "O 83%", "motion": "turns PO₄ groups"}, {"frequency_cm-1": 204, "symmetry": "Au (∥ b)", "relative_intensity": 0, "raman_active": false, "kinetic_energy": "O 80%", "motion": "turns PO₄ groups"}, {"frequency_cm-1": 216, "symmetry": "Bg", "relative_intensity": null, "raman_active": true, "kinetic_energy": "Na 92%"}, {"frequency_cm-1": 238, "symmetry": "Bu (⊥ b)", "relative_intensity": 5, "raman_active": false, "kinetic_energy": "O 45%, Na 26%, F 21%"}, {"frequency_cm-1": 288, "symmetry": "Bu (⊥ b)", "relative_intensity": 0, "raman_active": false, "kinetic_energy": "F 58%, O 19%"}, {"frequency_cm-1": 296, "symmetry": "Bg", "relative_intensity": null, "raman_active": true, "kinetic_energy": "O 53%, F 35%"}, {"frequency_cm-1": 302, "symmetry": "Au (∥ b)", "relative_intensity": 0, "raman_active": false, "kinetic_energy": "Na 52%, O 20%"}, {"frequency_cm-1": 303, "symmetry": "Ag", "relative_intensity": null, "raman_active": true, "kinetic_energy": "Na 59%, O 27%"}, {"frequency_cm-1": 322, "symmetry": "Bu (⊥ b)", "relative_intensity": 11, "raman_active": false, "kinetic_energy": "Al 45%, O 29%"}, {"frequency_cm-1": 323, "symmetry": "Ag", "relative_intensity": null, "raman_active": true, "kinetic_energy": "O 75%, P 16%"}, {"frequency_cm-1": 327, "symmetry": "Bg", "relative_intensity": null, "raman_active": true, "kinetic_energy": "O 70%, F 24%", "motion": "turns PO₄ groups"}, {"frequency_cm-1": 345, "symmetry": "Bg", "relative_intensity": null, "raman_active": true, "kinetic_energy": "O 57%, P 33%", "motion": "shifts PO₄ groups"}, {"frequency_cm-1": 364, "symmetry": "Bu (⊥ b)", "relative_intensity": 12, "raman_active": false, "kinetic_energy": "Al 49%, O 48%"}, {"frequency_cm-1": 365, "symmetry": "Au (∥ b)", "relative_intensity": 0, "raman_active": false, "kinetic_energy": "F 37%, O 26%, Al 22%"}, {"frequency_cm-1": 378, "symmetry": "Ag", "relative_intensity": null, "raman_active": true, "kinetic_energy": "F 49%, O 34%, Na 17%"}, {"frequency_cm-1": 388, "symmetry": "Au (∥ b)", "relative_intensity": 44, "raman_active": false, "kinetic_energy": "Al 49%, O 27%"}, {"frequency_cm-1": 390, "symmetry": "Bu (⊥ b)", "relative_intensity": 14, "raman_active": false, "kinetic_energy": "O 64%, Al 31%"}, {"frequency_cm-1": 419, "symmetry": "Bu (⊥ b)", "relative_intensity": 75, "raman_active": false, "kinetic_energy": "Al 61%, O 34%", "motion": "stretches Al–O"}, {"frequency_cm-1": 421, "symmetry": "Au (∥ b)", "relative_intensity": 9, "raman_active": false, "kinetic_energy": "O 61%, Al 33%", "motion": "bends PO₄ groups"}, {"frequency_cm-1": 438, "symmetry": "Ag", "relative_intensity": null, "raman_active": true, "kinetic_energy": "O 84%", "motion": "bends PO₄ groups"}, {"frequency_cm-1": 468, "symmetry": "Au (∥ b)", "relative_intensity": 31, "raman_active": false, "kinetic_energy": "Al 44%, O 39%, F 15%"}, {"frequency_cm-1": 503, "symmetry": "Ag", "relative_intensity": null, "raman_active": true, "kinetic_energy": "O 85%", "motion": "bends PO₄ groups"}, {"frequency_cm-1": 526, "symmetry": "Bg", "relative_intensity": null, "raman_active": true, "kinetic_energy": "F 85%", "motion": "stretches Al–F"}, {"frequency_cm-1": 551, "symmetry": "Au (∥ b)", "relative_intensity": 7, "raman_active": false, "kinetic_energy": "O 85%", "motion": "bends PO₄ groups"}, {"frequency_cm-1": 571, "symmetry": "Bu (⊥ b)", "relative_intensity": 13, "raman_active": false, "kinetic_energy": "O 52%, P 31%, Al 15%", "motion": "bends PO₄ groups"}, {"frequency_cm-1": 593, "symmetry": "Au (∥ b)", "relative_intensity": 2, "raman_active": false, "kinetic_energy": "Al 64%, O 23%", "motion": "stretches Al–F"}, {"frequency_cm-1": 603, "symmetry": "Bg", "relative_intensity": null, "raman_active": true, "kinetic_energy": "O 76%, P 23%", "motion": "bends PO₄ groups"}, {"frequency_cm-1": 617, "symmetry": "Ag", "relative_intensity": null, "raman_active": true, "kinetic_energy": "O 76%, P 22%", "motion": "bends PO₄ groups"}, {"frequency_cm-1": 617, "symmetry": "Bu (⊥ b)", "relative_intensity": 32, "raman_active": false, "kinetic_energy": "F 62%, Al 30%", "motion": "stretches Al–F"}, {"frequency_cm-1": 628, "symmetry": "Bg", "relative_intensity": null, "raman_active": true, "kinetic_energy": "O 71%, P 19%", "motion": "bends PO₄ groups"}, {"frequency_cm-1": 638, "symmetry": "Au (∥ b)", "relative_intensity": 1, "raman_active": false, "kinetic_energy": "O 47%, Al 36%, P 17%", "motion": "bends PO₄ groups"}, {"frequency_cm-1": 646, "symmetry": "Bu (⊥ b)", "relative_intensity": 6, "raman_active": false, "kinetic_energy": "O 63%, P 16%", "motion": "bends PO₄ groups"}, {"frequency_cm-1": 989, "symmetry": "Au (∥ b)", "relative_intensity": 26, "raman_active": false, "kinetic_energy": "O 87%", "motion": "stretches P–O"}, {"frequency_cm-1": 990, "symmetry": "Ag", "relative_intensity": null, "raman_active": true, "kinetic_energy": "O 81%, P 19%", "motion": "stretches P–O"}, {"frequency_cm-1": 1005, "symmetry": "Bg", "relative_intensity": null, "raman_active": true, "kinetic_energy": "O 58%, P 42%", "motion": "stretches P–O antisymmetrically"}, {"frequency_cm-1": 1021, "symmetry": "Bu (⊥ b)", "relative_intensity": 74, "raman_active": false, "kinetic_energy": "O 57%, P 42%", "motion": "stretches P–O antisymmetrically"}, {"frequency_cm-1": 1034, "symmetry": "Ag", "relative_intensity": null, "raman_active": true, "kinetic_energy": "O 76%, P 24%", "motion": "stretches P–O"}, {"frequency_cm-1": 1050, "symmetry": "Bu (⊥ b)", "relative_intensity": 100, "raman_active": false, "kinetic_energy": "O 63%, P 36%", "motion": "stretches P–O antisymmetrically"}, {"frequency_cm-1": 1065, "symmetry": "Au (∥ b)", "relative_intensity": 69, "raman_active": false, "kinetic_energy": "O 66%, P 33%", "motion": "stretches P–O antisymmetrically"}, {"frequency_cm-1": 1111, "symmetry": "Bg", "relative_intensity": null, "raman_active": true, "kinetic_energy": "O 60%, P 38%", "motion": "stretches P–O antisymmetrically"}]}, "ground_state": {"method": "r²SCAN", "program": "dft", "energy_above_hull_meV_per_atom": 0, "magnetic_order": "none"}, "notes_on_the_results": {"notes": ["The Born charges, as means over directions and each element's atoms, are 1.09 for Na, 3.20 for Al, 3.40 for P, −1.64 for O and −1.15 for F. A line's dipole needn't follow from the mean Born charges, since their principal values run from 2.59 to 3.75 for Al, from −2.64 to −1.08 for O and from −1.61 to −0.85 for F."]}, "run_times": {"this_property": ["r²SCAN DFPT Γ-point phonons, permittivity and Born charges with their ground state (16 atoms, 63 k-points, further k-points of its own for the field's response): 27 s on 16 vCPUs (AMD EPYC)."]}}